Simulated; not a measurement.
{"formula": "NiSi3P2", "space_group": "P1", "property": "band gap", "method": {"name": "HSE06, without phonons or spin–orbit coupling", "program": "dft", "known_error": "In our tests HSE06 closed several narrow gaps, of up to 0.3 eV, and an optical one of 0.75 eV. A zero can also be false where the real crystal has a lower symmetry."}, "structure": {"cell": {"a": 4.709, "b": 5.372, "c": 7.864, "alpha": 92.11, "beta": 92.93, "gamma": 108.51}, "sites": [["Ni", "1a", 0, 0, 0], ["Ni", "1a", 0.1491, 0.2833, 0.4415], ["Si", "1a", 0.1958, 0.7326, 0.8462], ["Si", "1a", 0.3063, 0.0297, 0.2472], ["Si", "1a", 0.4903, 0.2982, 0.669], ["Si", "1a", 0.7238, 0.6192, 0.1101], ["Si", "1a", 0.8249, 0.2358, 0.1997], ["Si", "1a", 0.8297, 0.8963, 0.5126], ["P", "1a", 0.3292, 0.3876, 0.9261], ["P", "1a", 0.4324, 0.6653, 0.3302], ["P", "1a", 0.6549, 0.9761, 0.7687], ["P", "1a", 0.9509, 0.5442, 0.5979]], "relaxed_in": "r²SCAN", "starting_structure": "a calculated one from the Alexandria database"}, "values": {"band_gap_eV": 0.0}, "ground_state": {"method": "r²SCAN", "program": "dft", "energy_above_hull_meV_per_atom": 53, "band_gap_eV": 0.0, "magnetic_order": "none"}, "notes_on_the_results": {"notes": ["The valence and conduction bands overlap, by at least 0.05 eV."]}, "run_times": {"this_property": ["HSE06 single point with band energies (12 atoms, 90 k-points, bands at 8 k-points): 4.2 min on 16 vCPUs (AMD EPYC)."]}}